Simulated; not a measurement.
{"formula": "ThGeO4", "space_group": "I4_1/amd", "property": "elastic stiffness", "method": {"name": "r²SCAN, from the stresses under strains of about 1% with the atoms relaxed, at 0 K", "program": "dft", "known_error": "In our tests of r²SCAN on semiconductors and insulators without moments, the bulk modulus was typically 6% from the measured one (167 crystals), and the shear modulus 4%, mostly too high (57)."}, "notes": ["The constants are the independent ones, in Voigt's notation, with x along a and y in the plane of a and b.", "The first three moduli are a polycrystal's, as Hill's means of Reuss's and Voigt's bounds, and they give the sound speeds and the Debye temperature. The hydrostatic bulk modulus is a single crystal's, in the limit of zero pressure. The minimum conductivity is Cahill's estimate of what vibrations alone would carry in the same solid fully disordered, at high temperature, and isn't the crystal's.", "An elastically stable crystal can still have unstable vibrations.", "The values leave out spin–orbit coupling.", "The remaining notes are on the crystal's structure and ground state.", "The gap in r²SCAN is typically 20 to 30% too narrow, by our tests."], "caution": "Some of these results are doubtful; see the notes after them.", "structure": {"origin_choice": 2, "cell": {"a": 7.258, "c": 6.556}, "sites": [["Th", "4a", 0, 0.75, 0.125], ["Ge", "4b", 0, 0.25, 0.375], ["O", "16h", 0, 0.0682, 0.1981]], "relaxed_in": "r²SCAN", "starting_structure": "a measured one from the Crystallography Open Database"}, "values": {"bulk_modulus_GPa": 169, "shear_modulus_GPa": 56.2, "young_modulus_GPa": 152, "poisson_ratio": 0.35, "elastically_stable": true, "elastic_constants_GPa": {"C11": 294, "C12": 60.5, "C13": 121, "C33": 348, "C44": 55.3, "C66": 17.6}, "density_g_per_cm3": 7.09, "hydrostatic_bulk_modulus_GPa": 166, "bulk_modulus_bounds_GPa": [166, 171], "shear_modulus_bounds_GPa": [44.5, 67.9], "universal_anisotropy_index": 2.7, "bulk_over_shear_modulus": 3.0, "young_moduli_along_x_y_z_GPa": [251, 251, 266], "linear_compressibilities_along_x_y_z_per_TPa": [2.41, 2.41, 1.2], "longitudinal_sound_speed_km_per_s": 5.86, "transverse_sound_speed_km_per_s": 2.82, "mean_sound_speed_km_per_s": 3.17, "debye_temperature_K": 388, "minimum_lattice_thermal_conductivity_W_per_m_K": 1.1}, "measured": ["The measured bulk modulus is 184 GPa, at room temperature, by high-pressure x-ray diffraction, on a powder (Errandonea et al., arXiv:1007.0119, 2010).", "Another published value of the bulk modulus is 166 GPa, by high-pressure diffraction (Achary et al., Journal of Physics: Conference Series, 2012).", "A bulk modulus that is fitted to volumes under pressure depends on how fast the fit lets it rise with pressure, and can be off by several per cent. At room temperature it also tends to lie below its value at 0 K.", "Measured: bulk modulus 166 GPa (zircon, powder, Birch-Murnaghan fit, K' = 4.0, high-pressure XRD).", "Measured: bulk modulus 186 GPa (zircon).", "Measured: density 7.08 g/cm³ (zircon (β), directly measured density).", "Measured: density 7.16 g/cm³ (zircon (β), X-ray density)."], "ground_state": {"method": "r²SCAN", "program": "dft", "energy_above_hull_meV_per_atom": 0, "magnetic_order": "none"}, "notes_on_the_results": {"notes": ["The crystal is so anisotropic that its polycrystal's shear modulus, and what follows from that, is only a rough guide."]}, "run_times": {"this_property": ["r²SCAN relaxation in a fixed cell for the elastic constants, 4 runs (12 atoms, 5×5×5 k-mesh): from 5 s (3 steps) to 13 s (6 steps) on 16 vCPUs (AMD EPYC), summing to 40 s.", "r²SCAN relaxation in a fixed cell for the elastic constants (12 atoms, 5×5×5 k-mesh, 2 steps): 13 s on 4 vCPUs (Intel Xeon Platinum 8375C).", "Together these used 12 vCPU-minutes."]}}